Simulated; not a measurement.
{"formula": "Sc3Au4Zn2In2", "space_group": "P-3m1", "property": "optical response and colour of a metal", "method": {"name": "r²SCAN", "program": "dft", "known_error": "In our tests on 21 metals, its reflectance near 633 nm missed the measured one by 4 percentage points in the median, but by 19 to 28 in copper, TiN and AuAl₂, and in an earlier test by 38 in VN."}, "notes": ["The spectrum is that of independent particles, without local fields or spin–orbit coupling. The free electrons' damping isn't calculated, but taken as 0.1 eV. The transitions between bands are smeared by 0.1 eV, and their lifetimes, which would smooth peaks and dips, are left out.", "A reflectance is a flat surface's at normal incidence, and the colour is that of its mirror reflection in daylight. They and ε are means over polarisations. The film is free-standing and has that mean ε, and the sunlight is AM1.5G. The sphere is far smaller than the wavelength, and a value for a range is a mean over photon energy. The dip is the lowest clear local minimum from 390 to 750 nm, and its place is only rough.", "r²SCAN puts the filled d bands of Au too high, so any transitions from them begin too low, in a true metal by some tenths of an eV.", "The lowest plasmon is taken as the first energy at which ε₁ rises through zero with an ε₂ under 2, or under 5 if that zero is sharp. The strongest peak of energy loss can lie far higher. Over 8 eV ε₁ often grazes zero, so the plasmon can be many eV wide, and another zero could have counted. Its energy hasn't been tested against measurement."], "values": {"unscreened_plasma_energy_of_free_electrons_eV": 4.32, "least_unscreened_plasma_energy_over_polarisations_eV": 4.15, "polarisation_of_plasmon_and_onset": "along c", "lowest_plasmon_eV": 11.15, "interband_onset_eV": null, "reflectance_percent": {"450 nm": 56, "550 nm": 52, "633 nm": 60, "650 nm": 61}, "permittivity_at_633_nm": {"ε1": -8.3, "ε2": 15}, "dip_in_reflectance": {"wavelength_nm": 530, "reflectance_percent": 52}, "interband_ε2": {"0.5 eV": 72, "0.75 eV": 47, "1 eV": 40, "1.25 eV": 33, "1.5 eV": 26, "2 eV": 14, "3 eV": 10, "5 eV": 7.9}, "plasmonic_quality_−ε1/ε2_at_633_nm": 0.53, "colour_CIELAB": {"L*": 78, "a*": 5, "b*": -1, "C*": 5}, "sunlight_absorbed_by_an_opaque_piece_percent": 37, "daylight_through_a_10_nm_film_percent": 31, "width_of_hyperbolic_range_eV": 0.0, "absorption_of_a_small_sphere_in_water_um2_per_um3": {"400 to 700 nm": 18, "700 to 1350 nm": 4.9}, "mean_interband_ε2_from_800_to_2500_nm": 41}, "structure": {"cell": {"a": 4.47, "c": 12.635}, "sites": [["Sc", "1a", 0, 0, 0], ["Sc", "2c", 0, 0, 0.2475], ["Au", "2d", "1/3", "2/3", 0.1162], ["Au", "2d", "1/3", "2/3", 0.6538], ["Zn", "2d", "1/3", "2/3", 0.8705], ["In", "2d", "1/3", "2/3", 0.4279]], "relaxed_in": "r²SCAN", "starting_structure": "a calculated one from the Alexandria database"}, "ground_state": {"method": "r²SCAN", "program": "dft", "energy_above_hull_meV_per_atom": 52, "magnetic_order": "none"}, "notes_on_the_results": {"notes": ["The free electrons' plasma energy is 4.32 eV (4.2 across c and 4.6 along c). The plasmon is given for light polarised along c, where the crystal conducts best. With the transitions between bands, the lowest plasmon lies at 11.15 eV, where that polarisation's ε₁ rises through zero and ε₂, with the free electrons' part, is 1.2.", "Up to 8 eV, the mean ε₂ of the transitions between bands has a local peak of 7.8 at 5.0 eV. For light polarised along c, the ε₂ of the transitions between bands is already over 1 at 0.3 eV, the lowest energy that is looked at, so no onset is given. A clear window, in which it stays under 1 just above the plasmon, is looked for only where the plasmon lies under 5 eV.", "At 633 nm, by axis, ε is −3.9 + 12i across c and −17 + 22i along c. Depending on the polarisation, it reflects 53% across c and 72% along c, a contrast of 19 points.", "The absorption of a small sphere of it in water has no strong, clear peak between 0.5 and 5 eV, but rises to 63 μm² per μm³ by 5 eV. The sphere's plasmon needs ε₁ near −3.5 and a small ε₂.", "From 4.43 eV to 5.00 eV, ε₁ is negative for one polarisation and positive for another, and that is the widest of several such stretches. But to count as hyperbolic it has to be larger in size than ε₂ in both, and no such range is 0.05 eV wide. Within that stretch it comes nearest at 4.84 eV, where ε is 1.0 + 7.5i across c and −2.3 + 6.0i along c."]}, "run_times": {"this_property": ["r²SCAN single point with independent-particle optics (11 atoms, 400 k-points, 160 bands, k·p interpolation between the k-points): 2.3 min on 4 vCPUs (Intel Xeon)."]}}